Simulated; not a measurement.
{"formula": "Ca2Pt3Sb", "space_group": "R-3m", "property": "orbital make-up of the electronic states", "method": {"name": "r²SCAN, with Löwdin's projections of the states", "program": "our DFT code", "known_error": "In our tests on 61 crystals, our DFT code and VASP agreed within 0.05 eV on a centre and 1 point on a share nine times in ten, but another choice of orbitals often changes a share by 10 to 60% of itself, and typically moves a centre by 0.1 eV, or by 0.3 for an early metal's d and 0.7 for a metal's p."}, "notes": ["Our DFT code projects the states on free atoms' orbitals, made orthogonal by Löwdin's method, and our own script averages over energy, so counts and shares are approximate.", "A shell's centre is the mean energy of the middle 80% of its filled states, over all its element's atoms, and its marks are the means around their 10% and 90% points. Its count includes its share of the bonds, so a formally empty shell has one too.", "Energies are from the Fermi level, and states are counted down to −12 eV, or −17 for Sb 5s and Sb 5p. A shell may have gaps between its marks, so its centre is a mean and needn't be a level. Weight in a distant band can pull a mark far out, and the centre too.", "Densities of states are of both spins, and are converged to about 5%, except beside narrow peaks and in dips. Those at the Fermi level are averaged over about 0.1 eV, so beside a steep edge they take in its tail.", "The rest of the states lies in shells that aren't named, such as most elements' outer s, or in no orbital, as between the atoms. Most metals' empty p shells aren't projected on, so their neighbours' counts and shares take in part of that weight.", "The empty d shell of Ca is projected on for the shares, and not for the counts.", "The d shell of Ca is wide enough to take in part of the neighbours' states, so its weight at the Fermi level can be too high.", "These states are calculated without spin–orbit coupling, which would split Pt 5d and Sb 5p."], "structure": {"cell": {"a": 5.631, "c": 13.038}, "sites": [["Ca", "6c", 0, 0, 0.377], ["Pt", "9d", 0.5, 0, 0.5], ["Sb", "3a", 0, 0, 0]], "relaxed_in": "r²SCAN", "starting_structure": "a calculated one from the Alexandria database"}, "values": {"filled_shells": {"Pt 5d": {"electrons_per_atom": 9.2, "centre_eV": -3.38, "lower_mark_eV": -5.3, "upper_mark_eV": -1.6}, "Sb 5s": {"electrons_per_atom": 1.6, "centre_eV": -10.41, "lower_mark_eV": -11.7, "upper_mark_eV": -3.1}, "Sb 5p": {"electrons_per_atom": 3.7, "centre_eV": -4.45, "lower_mark_eV": -7.0, "upper_mark_eV": -0.9}}, "states_at_the_fermi_level_per_eV_per_atom": 0.35, "mean_states_per_eV_per_atom_in_ranges_from_the_fermi_level": {"−1.5 to 0 eV": 0.43, "−0.3 to 0 eV": 0.47, "0 to 0.3 eV": 0.35, "0 to 1.5 eV": 0.38}, "shares_at_the_fermi_level_percent": {"Pt 5d": 30, "Ca 3d": 23, "Sb 5p": 13, "Sb 5s": 2, "the rest": 32}, "states_at_the_fermi_level_per_eV_per_atom_of_its_element": {"Ca 3d": 0.24, "Pt 5d": 0.21, "Sb 5s": 0.052, "Sb 5p": 0.26}}, "ground_state": {"method": "r²SCAN", "program": "our DFT code", "energy_above_hull_meV_per_atom": 81, "magnetic_order": "none"}, "notes_on_the_results": {"notes": ["Within 1.5 eV of the Fermi level the density of states, per eV and atom and averaged over about 0.1 eV, is highest (0.53) at −0.30 eV. Within 1.5 eV of the Fermi level it is lowest (0.33) at +0.10 eV."]}, "run_times": {"this_property": ["Our DFT code, r²SCAN single point with density of states, 2 runs (6 atoms, 8×8×8 k-mesh, 15×15×15 k-mesh for the density of states): 13 to 16 s each on 16 vCPUs (AMD EPYC).", "Of these, the runs added for the analysis of the shells (methods run: r²SCAN) used 3.5 vCPU-minutes.", "Of these, the runs added for the analysis of the Fermi level (methods run: r²SCAN) used 4.3 vCPU-minutes.", "A calculation may also rest on runs that weren't added for it."]}}